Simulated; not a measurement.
{"material": "amorphous SiO₂/largely crystalline HfO₂ with an oxide layer of 75% Ti and 25% Sr", "family": "dipole layers between amorphous silica and largely crystalline hafnia", "design": {"dopant": "Ti", "codopant": "Sr", "share": 25}, "added_cations_1e14_per_cm2": {"Sr": 1.81, "Ti": 5.44}, "method": "Learned potentials made this structure. NEP89 quenched the two films, and PET-MAD relaxed them, and then, with every mass set to 25 u, melted the middle of the stack at 5000 K, held it at 3200 K for 4.5 ps, cooled it to 1400 K in 9 ps and then to 100 K, and relaxed it. r²SCAN at 500 eV (PAW, Γ point, dipole correction) then relaxed it for up to 12 steps, towards 0.12 eV/Å. Atoms tagged 0 stayed where the potentials put them, and those tagged 2 moved as one body. The undoped stacks' and crystalline oxides' values were calculated beforehand in the DFT code, with the same PAW files. A threshold shift is the vacuum step of a blank, which is the same stack with a layer of HfO₂, less this stack's.", "check_against_measurements": "This method missed its check: for six elements, differences between mean shifts were 0.32 V off, where 0.25 was allowed and predicting no change gives 0.44. That supports a large change's direction, and not its size. The other quantities are unchecked. Measured with Sr alone, in other stacks: the most negative of five caps of unknown dose (Kirsch et al., Applied Physics Letters, 2008), whose shifts were 0.25 to 0.6 V in size (Sivasubramani et al., VLSI Symposium 2007). Measured with Ti alone, in other stacks: about +0.25 V for 1 nm of its oxide (Maeng et al., Applied Physics Letters 96, 082905, 2010).", "limits": "There is no silicon channel, gate metal or fixed charge, and the layer was put at the interface by hand. The potentials have no explicit long-range electrostatics. PET-MAD's energies favour large dipoles more than r²SCAN's do, so it probably exaggerates differences between layers. The slab's free faces can set its gap. The melt's height is fixed by an assumed volume for each oxide, which the added thickness mostly repeats.", "note": "This is one small glass. Its step scatters from glass to glass by 0.6 to 1.2 V, depending on the layer, so only the mean of many is a prediction. A state's shares are as the DFT code divides it among the atoms, and another division would give other shares.", "zero_of_the_shifts": "The blank only adds HfO₂ to HfO₂, which should shift nothing, yet its vacuum step lies 0.26 ± 0.05 V from that of the stack with no layer, for an unknown cause. So the zero of these shifts is unsure by about that much, and those from the blank were mostly more negative than the measured ones.", "threshold_shift_of_all_cells_V": {"mean": -0.443, "standard_error": 0.079, "cells": 128, "mean_from_the_stack_with_no_layer": -0.178}, "r2SCAN": {"vacuum_step_hafnia_less_silica_eV": -0.691, "slab_gap_eV": 3.535, "highest_filled_state_shares": {"Si": 0.0, "O": 0.95, "Hf": 0.05, "Ti": 0.0, "Sr": 0.0}, "lowest_empty_state_shares": {"Si": 0.01, "O": 0.21, "Hf": 0.02, "Ti": 0.75, "Sr": 0.0}, "threshold_shift_V": -1.613, "largest_force_left_eV_per_angstrom": 0.093, "dopants": {"Sr": {"effective_coordination_number": 6.34, "oxygen_bond_angstrom": 2.624, "share_of_its_oxygens_on_Si": 0.64, "share_of_its_oxygens_on_Hf": 0.29}, "Ti": {"effective_coordination_number": 4.88, "oxygen_bond_angstrom": 1.9, "share_of_its_oxygens_on_Si": 0.48, "share_of_its_oxygens_on_Hf": 0.44}}, "Si_O_Si_bridges": 39, "oxygens_on_one_Si": 18, "O_O_bonds": 0}, "structure_from_the_learned_potentials": {"cell_angstrom": [10.5, 10.5, 29.0], "elements": "Si O Si Si Si O O Si O O Si O O O O O Si O Si O O O O Si O Si Si O O O O Si O O O Si Si Si O O O Si Si Si Si O Si O O O O O O Si O O Si O O O O O O O O O Si O O Si O O Hf Hf O O O O Hf O Hf O O O O O O O Hf O O O O Hf Hf O O O Hf Hf O O Hf Hf O O O Hf O O O O O O O Hf Hf O Hf O O O O O O O O Hf O Hf O Hf Hf O O Hf O Hf O Hf O Hf Hf O Ti O O Ti O O O O O Sr Ti O Sr Ti O O Ti O O O O Ti", "tags": "0001010000011000011101010110001101000011101101101010110000110100111010112122212111221112112122221221222122112211222122111122111212112112212211111111111111111111111111", "positions_angstrom": [[4.517, 4.554, 6.227], [3.075, 4.313, 6.92], [4.161, 9.939, 6.244], [7.03, 9.153, 14.761], [8.043, 7.101, 6.31], [4.005, 0.562, 10.314], [4.951, 3.144, 5.57], [3.866, 0.668, 8.725], [1.1, 3.578, 8.587], [8.564, 9.489, 8.675], [5.426, 1.963, 6.587], [6.197, 1.264, 12.198], [10.152, 8.562, 10.745], [9.339, 2.092, 8.315], [1.422, 2.11, 6.48], [8.844, 5.83, 5.713], [1.598, 0.598, 7.06], [7.394, 9.072, 16.352], [3.356, 10.332, 11.641], [7.924, 9.933, 11.298], [9.036, 8.365, 6.372], [0.719, 3.956, 13.854], [6.899, 2.22, 7.153], [10.097, 1.872, 11.377], [2.257, 0.732, 8.539], [3.545, 7.422, 12.088], [9.14, 9.759, 10.225], [7.51, 6.721, 7.807], [4.508, 1.939, 7.941], [8.569, 0.456, 6.418], [9.704, 5.896, 15.064], [0.83, 7.97, 14.821], [5.689, 4.797, 7.334], [10.418, 3.575, 16.271], [2.621, 10.382, 6.024], [6.006, 6.187, 8.106], [9.541, 4.578, 6.428], [8.461, 1.982, 6.934], [4.116, 8.867, 11.637], [5.958, 5.876, 9.696], [1.947, 7.271, 11.563], [9.264, 9.726, 7.208], [5.553, 5.252, 11.161], [2.488, 6.031, 16.424], [1.624, 3.633, 7.034], [10.022, 0.629, 10.328], [0.868, 8.512, 11.832], [5.227, 0.574, 5.772], [4.136, 6.073, 11.422], [0.638, 4.596, 6.169], [5.14, 3.68, 11.141], [5.017, 7.252, 7.385], [5.769, 3.326, 13.968], [7.602, 0.575, 12.446], [9.304, 4.631, 8.062], [4.519, 5.859, 5.236], [5.155, 7.275, 5.759], [0.322, 10.137, 7.253], [7.656, 10.494, 14.006], [3.567, 0.909, 12.819], [6.736, 7.377, 5.375], [10.302, 8.383, 16.013], [4.384, 8.617, 5.337], [4.37, 9.854, 7.883], [6.978, 5.644, 15.538], [9.868, 3.348, 10.544], [10.015, 4.325, 14.895], [8.979, 3.137, 5.912], [3.61, 7.28, 16.594], [10.008, 3.449, 8.947], [3.32, 4.667, 16.414], [8.789, 5.162, 17.996], [3.674, 2.906, 22.244], [1.856, 6.706, 19.566], [8.917, 1.495, 21.759], [3.676, 1.534, 23.718], [1.926, 4.024, 21.942], [3.482, 0.178, 19.374], [0.175, 2.909, 22.239], [7.155, 2.625, 20.128], [5.409, 1.232, 19.611], [0.19, 5.389, 19.786], [5.422, 1.495, 21.758], [3.672, 6.794, 23.689], [0.256, 0.122, 19.72], [7.202, 0.088, 19.953], [5.642, 10.281, 18.169], [1.929, 9.281, 21.93], [5.432, 6.487, 19.61], [3.197, 3.397, 12.975], [7.174, 4.354, 23.763], [7.201, 5.357, 20.014], [3.671, 4.352, 23.764], [0.177, 8.164, 22.21], [5.422, 5.502, 23.328], [8.923, 4.021, 21.947], [1.435, 5.811, 17.681], [3.68, 9.59, 23.748], [8.927, 0.239, 23.336], [0.028, 9.166, 18.208], [5.422, 4.022, 21.952], [0.176, 4.354, 23.757], [7.177, 8.161, 22.214], [3.865, 3.864, 18.187], [0.173, 6.794, 23.682], [5.42, 6.749, 21.736], [3.738, 2.618, 20.085], [8.913, 6.504, 19.636], [5.431, 9.278, 21.933], [1.926, 6.754, 21.732], [0.257, 8.119, 13.292], [5.663, 7.862, 18.177], [7.171, 1.536, 23.72], [0.178, 9.592, 23.748], [0.176, 1.535, 23.709], [7.189, 3.928, 18.564], [3.678, 8.161, 22.212], [7.171, 6.794, 23.691], [8.404, 7.063, 16.017], [3.75, 7.87, 20.051], [5.433, 9.121, 14.56], [1.934, 2.952, 18.258], [8.918, 6.75, 21.733], [7.181, 9.591, 23.754], [5.581, 5.075, 18.122], [8.815, 7.785, 18.036], [0.718, 0.944, 14.504], [1.926, 5.502, 23.321], [1.918, 8.373, 18.316], [7.172, 2.908, 22.245], [0.103, 2.664, 20.055], [8.94, 1.209, 19.655], [8.924, 5.502, 23.323], [8.788, 10.346, 18.081], [7.24, 7.945, 20.069], [5.429, 0.24, 23.337], [1.93, 1.498, 21.757], [0.078, 3.956, 18.281], [8.926, 9.279, 21.931], [1.93, 0.24, 23.334], [3.513, 5.415, 19.476], [1.879, 1.43, 19.615], [3.938, 9.023, 18.207], [3.684, 7.309, 13.673], [7.162, 9.244, 18.522], [8.844, 2.585, 18.139], [8.856, 1.638, 12.394], [3.849, 8.45, 15.136], [6.624, 5.461, 12.367], [0.059, 7.928, 20.008], [0.968, 0.338, 17.26], [5.521, 2.581, 18.098], [3.61, 9.918, 16.411], [1.713, 4.62, 11.623], [1.858, 2.365, 13.801], [2.804, 1.949, 15.347], [9.176, 1.285, 15.86], [4.844, 2.53, 12.6], [8.585, 3.676, 14.365], [7.85, 7.865, 14.265], [2.002, 0.386, 15.761], [1.63, 6.57, 15.146], [2.048, 9.103, 14.779], [1.04, 2.125, 11.984], [1.771, 9.855, 11.676], [6.998, 4.646, 14.053]]}, "structure_after_r2SCAN": {"cell_angstrom": [10.5, 10.5, 29.0], "elements": "Si O Si Si Si O O Si O O Si O O O O O Si O Si O O O O Si O Si Si O O O O Si O O O Si Si Si O O O Si Si Si Si O Si O O O O O O Si O O Si O O O O O O O O O Si O O Si O O Hf Hf O O O O Hf O Hf O O O O O O O Hf O O O O Hf Hf O O O Hf Hf O O Hf Hf O O O Hf O O O O O O O Hf Hf O Hf O O O O O O O O Hf O Hf O Hf Hf O O Hf O Hf O Hf O Hf Hf O Ti O O Ti O O O O O Sr Ti O Sr Ti O O Ti O O O O Ti", "tags": "0001010000011000011101010110001101000011101101101010110000110100111010112122212111221112112122221221222122112211222122111122111212112112212211111111111111111111111111", "positions_angstrom": [[4.517, 4.554, 6.227], [3.075, 4.313, 6.92], [4.161, 9.939, 6.244], [6.963, 9.23, 14.63], [8.043, 7.101, 6.31], [4.066, 0.624, 10.298], [4.951, 3.144, 5.57], [3.866, 0.668, 8.725], [1.1, 3.578, 8.587], [8.564, 9.489, 8.675], [5.426, 1.963, 6.587], [6.32, 1.349, 12.056], [10.259, 8.608, 10.55], [9.339, 2.092, 8.315], [1.422, 2.11, 6.48], [8.844, 5.83, 5.713], [1.598, 0.598, 7.06], [7.292, 9.163, 16.216], [3.443, 10.347, 11.604], [8.012, 9.942, 11.274], [9.036, 8.365, 6.372], [0.729, 4.215, 13.575], [6.899, 2.22, 7.153], [10.17, 1.902, 11.343], [2.257, 0.732, 8.539], [3.56, 7.446, 11.997], [9.196, 9.796, 10.177], [7.51, 6.721, 7.807], [4.508, 1.939, 7.941], [8.569, 0.456, 6.418], [9.647, 6.101, 14.803], [0.769, 8.186, 14.616], [5.689, 4.797, 7.334], [10.447, 3.812, 15.99], [2.621, 10.382, 6.024], [6.006, 6.187, 8.106], [9.541, 4.578, 6.428], [8.461, 1.982, 6.934], [4.168, 8.865, 11.509], [5.969, 5.909, 9.682], [1.967, 7.322, 11.481], [9.264, 9.726, 7.208], [5.548, 5.271, 11.125], [2.42, 6.256, 16.171], [1.624, 3.633, 7.034], [10.073, 0.67, 10.284], [0.92, 8.591, 11.686], [5.227, 0.574, 5.772], [4.107, 6.07, 11.339], [0.638, 4.596, 6.169], [5.186, 3.698, 11.061], [5.017, 7.252, 7.385], [5.791, 3.348, 13.895], [7.685, 0.614, 12.377], [9.304, 4.631, 8.062], [4.519, 5.859, 5.236], [5.155, 7.275, 5.759], [0.322, 10.137, 7.253], [7.681, 10.548, 13.925], [3.726, 0.874, 12.802], [6.736, 7.377, 5.375], [10.236, 8.598, 15.795], [4.384, 8.617, 5.337], [4.37, 9.854, 7.883], [7.004, 5.608, 15.522], [9.851, 3.37, 10.533], [10.014, 4.552, 14.622], [8.979, 3.137, 5.912], [3.525, 7.496, 16.402], [10.008, 3.449, 8.947], [3.24, 4.893, 16.125], [8.744, 5.513, 17.651], [3.594, 3.219, 21.957], [1.779, 6.988, 19.299], [8.838, 1.808, 21.472], [3.597, 1.847, 23.431], [1.847, 4.337, 21.655], [3.404, 0.483, 19.131], [0.096, 3.223, 21.952], [7.077, 2.948, 19.804], [5.351, 1.547, 19.33], [0.108, 5.674, 19.518], [5.343, 1.809, 21.471], [3.592, 7.107, 23.402], [0.165, 0.428, 19.465], [7.139, 0.4, 19.676], [5.56, 10.572, 17.922], [1.85, 9.594, 21.643], [5.333, 6.757, 19.347], [3.242, 3.428, 12.802], [7.095, 4.668, 23.476], [7.14, 5.647, 19.676], [3.592, 4.665, 23.477], [0.098, 8.477, 21.923], [5.343, 5.815, 23.041], [8.843, 4.334, 21.66], [1.361, 6.059, 17.422], [3.601, 9.903, 23.461], [8.848, 0.553, 23.049], [-0.046, 9.453, 17.984], [5.343, 4.335, 21.665], [0.097, 4.668, 23.47], [7.098, 8.474, 21.927], [3.787, 4.134, 17.925], [0.094, 7.107, 23.395], [5.34, 7.062, 21.449], [3.674, 2.926, 19.791], [8.855, 6.788, 19.386], [5.352, 9.592, 21.646], [1.847, 7.067, 21.445], [0.182, 8.316, 13.1], [5.554, 8.151, 17.952], [7.092, 1.849, 23.432], [0.099, 9.905, 23.461], [0.097, 1.848, 23.422], [7.108, 4.246, 18.203], [3.599, 8.475, 21.925], [7.092, 7.108, 23.404], [8.389, 7.164, 15.911], [3.654, 8.151, 19.789], [5.383, 9.302, 14.357], [1.854, 3.235, 17.992], [8.839, 7.064, 21.446], [7.102, 9.904, 23.466], [5.462, 5.367, 17.863], [8.804, 8.076, 17.829], [0.736, 1.157, 14.292], [1.846, 5.815, 23.034], [1.836, 8.654, 18.057], [7.092, 3.221, 21.958], [0.018, 2.968, 19.764], [8.85, 1.53, 19.36], [8.845, 5.815, 23.036], [8.72, 10.651, 17.791], [7.172, 8.248, 19.795], [5.35, 0.553, 23.05], [1.851, 1.811, 21.47], [0.029, 4.246, 18.002], [8.847, 9.592, 21.644], [1.85, 0.553, 23.047], [3.42, 5.7, 19.211], [1.791, 1.719, 19.344], [3.852, 9.322, 18.006], [3.706, 7.366, 13.575], [7.08, 9.521, 18.263], [8.779, 2.91, 17.83], [8.971, 1.638, 12.395], [3.802, 8.633, 14.943], [6.583, 5.563, 12.328], [-0.003, 8.226, 19.758], [0.947, 0.611, 17.033], [5.442, 2.869, 17.792], [3.575, 10.125, 16.175], [1.852, 4.628, 11.308], [1.827, 2.637, 13.697], [2.784, 2.183, 15.221], [9.178, 1.526, 15.599], [4.905, 2.524, 12.526], [8.619, 3.824, 14.104], [7.696, 7.885, 14.159], [1.999, 0.6, 15.557], [1.556, 6.781, 14.902], [2.009, 9.29, 14.554], [1.138, 2.21, 11.857], [1.853, 9.916, 11.572], [6.98, 4.721, 13.972]]}, "run_times": ["melt and quench of 2 cells with the learned potential PET-MAD, 64 runs (166 atoms): 2,059 to 6,243 s each on 4 vCPUs (AMD EPYC, Intel Xeon).", "r²SCAN relaxation, 128 runs (166 atoms): 95 to 902 s each on 16 vCPUs (AMD EPYC, Intel Xeon).", "HSE06 single point, 4 runs (166 atoms): 474 to 616 s each on 16 vCPUs (AMD EPYC)."]}